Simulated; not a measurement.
{"formula": "TlCu(SO4)2", "space_group": "P-3", "property": "effective masses", "method": {"name": "r²SCAN without spin–orbit coupling or phonons, as the bare bands' conductivity masses, averaged over each edge's carriers at 300 K", "program": "The DFT code and BoltzTraP2 26.3.1"}, "notes": ["A carrier's mass is the harmonic mean over directions.", "The distance to the next band is the least at one k-point, among the states within 0.1 eV of the edge.", "A density-of-states mass is that of one band with both spins which would hold as many carriers.", "The moments are held in their order, which a real crystal may have lost at 300 K. Another order, even of nearly the same energy, can halve or double a heavy mass.", "Coordinates of k are in the reciprocal axes of the conventional cell.", "The remaining notes are on the crystal's structure and ground state.", "r²SCAN binds monovalent Cu in oxides too weakly against divalent Cu and the metal, by about 0.1 eV for each Cu atom in our test against measurement. So it makes Cu₂O unstable against CuO and Cu, though the real one is stable.", "r²SCAN can choose the wrong magnetic order, or give one to a crystal that really has none."], "caution": "Some of these results are doubtful; see the notes after them.", "structure": {"cell": {"a": 4.741, "c": 8.404}, "sites": [["Tl", "1a", 0, 0, 0], ["Cu", "1b", 0, 0, 0.5], ["S", "2d", "1/3", "2/3", 0.3016], ["O", "2d", "1/3", "2/3", 0.1274], ["O", "6g", 0.0514, 0.3561, 0.3581]], "relaxed_in": "r²SCAN", "starting_structure": "a calculated one, made by putting other elements into a structure from the Materials Project or the Crystallography Open Database and relaxing it with the learned potential PET-OMat"}, "values": {"electron_mass_mₑ": 7.3, "electron_masses_by_direction_mₑ": {"in the ab plane": 7.1, "along c": 7.6}, "electron_density_of_states_mass_mₑ": 13, "effective_density_of_conduction_states_at_300_K_per_cm3": 1.2e+21, "conduction_bottom_at": "L", "distance_to_the_next_conduction_band_of_its_spin_eV": 0.0, "distance_to_the_conduction_bottom_of_the_other_spin_eV": 4.64, "hole_mass_mₑ": 2.4, "hole_masses_by_direction_mₑ": {"in the ab plane": 2.8, "along c": 2.0}, "hole_density_of_states_mass_mₑ": 2.7, "effective_density_of_valence_states_at_300_K_per_cm3": 1.1e+20, "valence_top_at": "near k = (0.66, −0.32, 0.19)", "distance_to_the_next_valence_band_of_its_spin_eV": 0.37, "distance_to_the_valence_top_of_the_other_spin_eV": 0.11}, "ground_state": {"method": "r²SCAN", "program": "dft", "energy_above_hull_meV_per_atom": 44, "magnetic_order": "ferromagnetic", "kind_of_order_is_decided_in_this_method": false}, "notes_on_the_results": {"notes": ["The gap of these bands, 0.66 eV, is well under HSE06's, 1.26, but HSE06 can overstate the gaps of such compounds, so either may be the nearer.", "The remaining notes are on the crystal's structure and ground state.", "The magnetic order is undecided, since the lowest states are too close to rank with confidence.", "The gap depends on the order: in r²SCAN and on the same k-points, another state, with opposed spins and no net moment, has a gap that is 0.08 eV wider.", "Without a U, the gap in r²SCAN of a compound with moments on an open d shell can be several times too narrow."], "on_the_method": {"known_error": "We have no test on magnets or on bands as narrow as its electrons', whose masses depend strongly on the functional, and whose real carriers often hop as small polarons."}}, "run_times": {"this_property": ["r²SCAN single point with band energies, 6 runs (12 atoms, 288 k-points, spin-polarised): from 9 s (bands at 83 k-points) to 40 s (bands at 320 k-points) on 16 vCPUs, summing to 2.5 min.", "BoltzTraP2, band interpolation and Boltzmann transport (12 atoms, 7 bands, 408 irreducible k-points): 8 s on 4 vCPUs (Intel Xeon).", "Together these used 41 vCPU-minutes."]}}